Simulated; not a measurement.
{"formula": "Na3Hg2IrO6", "space_group": "C2/m", "property": "orbital make-up of the electronic states", "method": {"name": "r²SCAN, with Löwdin's projections of the states", "program": "our DFT code", "known_error": "In our tests on 61 crystals, our DFT code and VASP agreed within 0.05 eV on a centre and 1 point on a share nine times in ten, but another choice of orbitals often changes a share by 10 to 60% of itself, and typically moves a centre by 0.1 eV, or by 0.3 for an early metal's d and 0.7 for a metal's p."}, "notes": ["Our DFT code projects the states on free atoms' orbitals, made orthogonal by Löwdin's method, and our own script averages over energy, so counts and shares are approximate.", "A shell's centre is the mean energy of the middle 80% of its filled states, over all its element's atoms, and its marks are the means around their 10% and 90% points. Its count includes its share of the bonds, so a formally empty shell has one too.", "What a shell has below the lowest energy that is counted, as in the 2s bands of N, O and F, is left out, so its count can be short.", "Energies are from the Fermi level, and states are counted down to −12 eV, or −17 for Hg 5d. A shell may have gaps between its marks, so its centre is a mean and needn't be a level. Weight in a distant band can pull a mark far out, and the centre too.", "Densities of states are of both spins, and are converged to about 5%, except beside narrow peaks and in dips. Those at the Fermi level are averaged over about 0.1 eV, so beside a steep edge they take in its tail.", "The rest of the states lies in shells that aren't named, such as most elements' outer s, or in no orbital, as between the atoms. Most metals' empty p shells aren't projected on, so their neighbours' counts and shares take in part of that weight.", "These states are calculated without spin–orbit coupling, which would split Hg 5d and Ir 5d.", "The remaining notes are on the crystal's structure and ground state.", "Without a U, r²SCAN can turn an insulating oxide or halide with moments into a metal.", "The magnetic orders were compared without spin–orbit coupling, which is strong on Ir, and can change which is lowest.", "r²SCAN can give a metal moments that are too large, or that the real one lacks, and can choose the wrong order."], "caution": "The crystal's structure or ground state is in some doubt; see the notes after the results.", "values": {"filled_shells": {"Hg 5d": {"electrons_per_atom": 9.9, "centre_eV": -6.01, "lower_mark_eV": -6.9, "upper_mark_eV": -3.7}, "Ir 5d": {"electrons_per_atom": 6.3, "centre_eV": -4.36, "lower_mark_eV": -7.0, "upper_mark_eV": -0.5}, "O 2p": {"electrons_per_atom": 5.0, "centre_eV": -3.33, "lower_mark_eV": -6.5, "upper_mark_eV": -1.1}}, "states_at_the_fermi_level_per_eV_per_atom": 0.044, "mean_states_per_eV_per_atom_in_ranges_from_the_fermi_level": {"−1.5 to 0 eV": 0.43, "−0.3 to 0 eV": 0.13, "0 to 0.3 eV": 0.098, "0 to 1.5 eV": 0.12}, "shares_at_the_fermi_level_percent": {"Ir 5d": 46, "O 2p": 39, "Hg 5d": 2, "the rest": 13}, "states_at_the_fermi_level_per_eV_per_atom_of_its_element": {"Hg 5d": 0.005, "Ir 5d": 0.25, "O 2p": 0.035}}, "structure": {"cell": {"a": 6, "b": 10.042, "c": 5.662, "beta": 113.79}, "sites": [["Na", "2a", 0, 0, 0], ["Na", "4g", 0, 0.3314, 0], ["Hg", "4h", 0, 0.1686, 0.5], ["Ir", "2d", 0, 0.5, 0.5], ["O", "4i", 0.2924, 0, 0.6923], ["O", "8j", 0.2052, 0.359, 0.7266]], "relaxed_in": "r²SCAN", "starting_structure": "a calculated one, made by putting other elements into a structure from the Materials Project or the Crystallography Open Database and relaxing it with the learned potential PET-OMat"}, "ground_state": {"method": "r²SCAN", "program": "our DFT code", "energy_above_hull_meV_per_atom": 49, "magnetic_order": "antiferromagnetic"}, "notes_on_the_results": {"notes": ["Within 1.5 eV of the Fermi level the density of states, per eV and atom and averaged over about 0.1 eV, is highest (0.69) at −1.20 eV. Unaveraged, it is under 0.002, as in a gap or a very light band, from about +0.78 to +1.13 eV.", "The remaining notes are on the crystal's structure and ground state.", "By the formula's charges, its Ir has four 5d electrons, and in an octahedron spin–orbit coupling usually leaves such an ion with no moment (J = 0). So the real crystal may well have no moments on Ir, and no order of them. In our tests K₂OsBr₆ and Ba₂YIrO₆ kept their moments even with the coupling, though both are really non-magnetic (Warzanowski et al., doi:10.1103/PhysRevB.108.125120, 2023; and Hammerath et al., arXiv:1707.06027, 2017)."]}, "run_times": {"this_property": ["Our DFT code, r²SCAN single point with density of states (24 atoms, 196 k-points, 1,183-point k-mesh for the density of states, spin-polarised): 5.6 min on 16 vCPUs (Intel Xeon)."]}}